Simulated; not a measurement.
{"formula": "Na3DyBr6", "space_group": "R3", "property": "band gap", "method": {"name": "HSE06, without phonons or spin–orbit coupling", "program": "our DFT code"}, "notes": ["Real 4f levels can lie within the gap, and absorb light below it.", "Coordinates of k are in the reciprocal axes of the conventional cell.", "The remaining notes are on the crystal's structure and ground state.", "Dy is calculated as trivalent, with its 4f electrons held in the core, so their moment and levels are left out. Its PAW file is pslibrary's, regenerated with an added f projector that was set by agreement with VASP."], "caution": "The crystal's structure or ground state is in some doubt; see the notes after the results.", "structure": {"cell": {"a": 7.254, "c": 19.678}, "sites": [["Na", "3a", 0, 0, 0], ["Na", "3a", 0, 0, 0.1941], ["Na", "3a", 0, 0, 0.4932], ["Dy", "3a", 0, 0, 0.687], ["Br", "9b", -0.0032, 0.3585, 0.4296], ["Br", "9b", 0.0314, 0.6694, 0.2652]], "relaxed_in": "r²SCAN+rVV10", "starting_structure": "a guess, made by putting other elements into another crystal's structure, and relaxing or resizing it with learned potentials"}, "values": {"band_gap_eV": 5.74, "gap_type": "indirect", "valence_top_at": "Γ", "conduction_bottom_at": "zone-boundary point k = (0, 0.5, 1)", "least_direct_gap_eV": 5.87, "least_direct_gap_at": "zone-boundary point k = (0, 0.5, 1)"}, "ground_state": {"method": "r²SCAN+rVV10", "program": "our DFT code", "energy_above_hull_meV_per_atom": 6, "band_gap_eV": 5.01, "magnetic_order_without_4f_moments": "none"}, "notes_on_the_results": {"notes": ["The remaining notes are on the crystal's structure and ground state.", "Learned potentials relaxed some other structures of this formula and put them higher, and DFT didn't calculate them, so one may still be lower."], "on_the_method": {"known_error": "In our tests on ten ionic halides to which it gave 4 to 6 eV, HSE06 was 1.1 to 2.6 eV narrower than the measured band gap."}}, "run_times": {"this_property": ["Our DFT code, HSE06 single point with band energies (10 atoms, 25 k-points, bands at 3 k-points): 45 s on 16 vCPUs (Intel Xeon)."]}}